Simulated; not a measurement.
{"material": "amorphous Si₈₈B₁₂ oxynitride with 84% N", "family": "silicate glasses and oxynitrides", "design": {"base": "Si", "second": "B", "second_percent": 12, "third": null, "third_percent": 0, "fourth": null, "fourth_percent": 0, "nitrogen": 84}, "nominal_atomic_percent": {"B": 5.07, "N": 48.5, "O": 9.24, "Si": 37.19}, "method": "One cell of this glass, which learned potentials quenched from the melt and DFT then relaxed. One cell's values scatter about the glass's. Springs kept the hot anions from pairing. So fast a quench leaves more disorder than a real glass has, and the composition may really crystallise or unmix. VASP then calculated the cells in r²SCAN+rVV10 at one k-point, without spin. A cell counts as relaxed if no force is over 0.15 eV/Å. A learned potential proposes how the ions follow a strain or a field, and directions in which it slides are pinned. That can leave one cell's modulus a fifth too high. The moduli are Voigt's averages, an upper bound. Neighbours are counted within 1.32 times the cation's usual distance to its three nearest anions, and their means are over the cations. The mean bond length averages each kind of bond's median. The formation energy is from the elements' crystals and molecules, whose runs had their own cutoff and k-meshes, with no correction. The electrons' responses are plain r²SCAN's. The spectrum is of independent electrons on a finer mesh, with the empty bands raised by HSE06's shift. Tauc's line is fitted where α is 30,000 to 200,000 per cm, and no gap is given where it ends well below the cells' lowest transitions. The index is at 633 nm, from ε∞ in a finite field, with that spectrum's dispersion.", "check_against_measurements": {"summary": "Against measurements on dense films and bulk glasses of oxides and oxynitrides, this method's mean error, and its root-mean-square error in a change, were: density 1% low and 5% (45 cases); Young's modulus 18% low and 21% (29 cases); index 1% high and 3% (34 cases); dielectric constant κ 3% low and 37% (76 cases); Tauc gap 13% low and 23% (31 cases, and 1 with no value). Over amorphous materials of all sorts, they were 1% high and 2% for 50 bond lengths, and 1% high and 13% for 53 coordination numbers. No formation energy or thermal conductivity was compared.", "properties": {"density": {"bar": "met", "least_change_taken_as_resolved": "12%"}, "Young's modulus": {"bar": "missed, with an error in a change of 21% (23% among films), against a bar of 11% and 64% for predicting no change", "least_change_taken_as_resolved": "26%"}, "refractive index": {"bar": "missed, with an error in a change of 4.1% among films, against a bar of 3.5% and 19% for predicting no change", "least_change_taken_as_resolved": "7%"}, "dielectric constant κ": {"bar": "missed, with an error in a change of 37% (45% among films), against a bar of 15% and 90% for predicting no change", "least_change_taken_as_resolved": "45%"}, "Tauc gap": {"bar": "missed, with an error in a change of 23%, against a bar of 9% and 39% for predicting no change", "least_change_taken_as_resolved": "26%"}, "mean bond length": {"bar": "missed, with an error in a change of 2.7% among films, against a bar of 2% and 22% for predicting no change", "least_change_taken_as_resolved": "4%"}, "mean coordination number": {"bar": "missed, with an error in a change of 13% (15% among films), against a bar of 10% and 69% for predicting no change", "least_change_taken_as_resolved": "17%"}}}, "atoms_in_the_cell": {"B": 5, "N": 47, "O": 9, "Si": 36}, "density_g_per_cm3": 2.96, "youngs_modulus_gpa": 256.9, "mean_coordination": 3.902, "mean_bond_length_angstrom": 1.703, "formation_energy_ev_per_atom": -1.32, "static_dielectric_constant": 7.818, "refractive_index": 1.968, "tauc_gap_ev": 4.594, "bulk_modulus_gpa": 172.192, "shear_modulus_gpa": 102.65, "electronic_dielectric_constant": 3.773, "hse06_gap_between_levels_at_gamma_ev": 4.284, "failures": [], "structure_from_the_learned_potential": {"cubic_cell_side_angstrom": 10.155, "positions_angstrom": {"B": [[4.581, 0.638, 5.398], [4.258, 0.613, 9.58], [0.337, 2.329, 5.174], [3.716, 1.762, 1.355], [8.771, 4.221, 3.605]], "N": [[10.071, 1.515, 1.516], [8.221, 0.275, 3.175], [2.735, 5.276, 1.861], [5.519, 1.251, 9.241], [6.156, 7.911, 2.985], [8.924, 7.248, 9.009], [6.204, 3.93, 9.89], [8.05, 4.37, 4.951], [2.736, 5.413, 9.293], [5.145, 0.035, 4.172], [3.493, 1.545, 5.315], [2.086, 8.153, 5.588], [2.972, 2.983, 7.936], [1.022, 1.966, 3.949], [0.822, 9.562, 3.29], [4.803, 7.85, 5.584], [9.238, 7.972, 4.391], [8.894, 8.04, 1.74], [0.46, 1.554, 8.719], [1.429, 8.568, 8.528], [7.449, 6.259, 0.922], [7.665, 5.185, 7.756], [9.779, 9.347, 6.956], [7.932, 7.15, 6.414], [1.264, 6.907, 3.36], [6.653, 8.958, 0.349], [5.121, 0.273, 6.745], [10.12, 5.784, 5.876], [7.557, 1.523, 0.718], [9.161, 1.957, 5.922], [9.807, 5.134, 3.249], [7.752, 0.697, 8.145], [5.523, 4.698, 2.416], [6.102, 7.939, 8.09], [9.24, 9.707, 9.778], [1.274, 3.146, 5.987], [1.54, 10.057, 0.749], [7.221, 9.539, 5.621], [0.3, 5.814, 0.641], [4.015, 9.345, 9.563], [4.95, 6.611, 0.293], [3.867, 3.514, 3.795], [6.575, 2.829, 7.032], [2.706, 5.523, 6.596], [6.556, 2.171, 4.299], [3.279, 1.578, 10.148], [5.048, 2.128, 1.703]], "O": [[3.693, 6.137, 4.236], [8.409, 3.18, 2.773], [1.936, 0.531, 6.912], [2.804, 1.494, 2.436], [0.497, 4.71, 8.117], [1.372, 3.438, 0.098], [2.481, 7.595, 0.691], [3.399, 8.591, 3.218], [5.016, 4.927, 7.734]], "Si": [[5.825, 8.81, 6.548], [1.189, 0.793, 2.382], [3.301, 6.22, 0.503], [5.431, 3.049, 3.165], [3.921, 5.051, 3.075], [8.428, 5.518, 6.207], [1.031, 5.675, 2.219], [6.398, 4.157, 8.141], [6.827, 0.385, 4.229], [6.099, 2.315, 0.332], [2.363, 8.937, 9.978], [7.123, 7.882, 1.686], [3.373, 6.864, 5.666], [1.116, 4.907, 9.593], [2.729, 2.299, 3.99], [9.335, 1.025, 7.448], [8.522, 1.678, 2.127], [6.071, 5.316, 0.861], [0.214, 0.69, 0.057], [2.482, 2.048, 6.588], [9.023, 6.769, 0.546], [1.467, 9.13, 6.869], [4.923, 8.499, 3.873], [3.447, 4.702, 7.919], [1.925, 8.388, 3.82], [7.614, 0.101, 9.829], [8.577, 8.563, 5.8], [5.373, 8.2, 9.66], [9.853, 8.611, 8.65], [1.122, 4.791, 6.585], [7.565, 2.827, 5.56], [10.096, 6.486, 4.311], [6.197, 1.263, 7.658], [2.016, 2.348, 9.249], [9.34, 9.03, 3.046], [7.529, 6.917, 8.037]]}}, "structure_relaxed_by_dft": {"cubic_cell_side_angstrom": 10.157, "positions_angstrom": {"B": [[4.587, 0.642, 5.403], [4.266, 0.614, 9.572], [0.331, 2.34, 5.17], [3.72, 1.761, 1.357], [8.761, 4.226, 3.6]], "N": [[10.073, 1.508, 1.521], [8.232, 0.283, 3.188], [2.738, 5.273, 1.859], [5.548, 1.22, 9.263], [6.16, 7.9, 2.992], [8.927, 7.252, 9.011], [6.208, 3.928, 9.893], [8.046, 4.374, 4.951], [2.733, 5.414, 9.29], [5.158, 0.034, 4.181], [3.494, 1.541, 5.307], [2.086, 8.156, 5.594], [2.972, 2.988, 7.928], [1.023, 1.977, 3.946], [0.825, 9.562, 3.287], [4.801, 7.852, 5.587], [9.238, 7.973, 4.389], [8.89, 8.043, 1.739], [0.455, 1.555, 8.717], [1.428, 8.579, 8.532], [7.446, 6.266, 0.906], [7.653, 5.191, 7.753], [9.784, 9.356, 6.952], [7.944, 7.16, 6.423], [1.27, 6.903, 3.365], [6.642, 8.963, 0.361], [5.124, 0.275, 6.753], [10.115, 5.792, 5.873], [7.563, 1.526, 0.724], [9.159, 1.959, 5.926], [9.807, 5.132, 3.245], [7.762, 0.688, 8.143], [5.528, 4.694, 2.409], [6.105, 7.945, 8.097], [9.236, 9.708, 9.783], [1.265, 3.153, 5.989], [1.54, 10.063, 0.748], [7.226, 9.536, 5.627], [0.299, 5.812, 0.641], [4.007, 9.347, 9.557], [4.947, 6.612, 0.293], [3.863, 3.516, 3.782], [6.581, 2.823, 7.043], [2.701, 5.531, 6.597], [6.555, 2.171, 4.307], [3.298, 1.589, 10.144], [5.054, 2.121, 1.709]], "O": [[3.697, 6.128, 4.233], [8.388, 3.186, 2.765], [1.935, 0.533, 6.912], [2.803, 1.498, 2.435], [0.484, 4.713, 8.118], [1.374, 3.434, 0.092], [2.473, 7.592, 0.696], [3.405, 8.589, 3.224], [5.016, 4.928, 7.748]], "Si": [[5.828, 8.809, 6.554], [1.198, 0.788, 2.373], [3.297, 6.219, 0.5], [5.438, 3.039, 3.172], [3.933, 5.051, 3.067], [8.42, 5.525, 6.209], [1.035, 5.671, 2.22], [6.398, 4.151, 8.144], [6.838, 0.382, 4.238], [6.107, 2.315, 0.339], [2.362, 8.936, 9.983], [7.121, 7.885, 1.686], [3.373, 6.861, 5.661], [1.112, 4.905, 9.592], [2.724, 2.305, 3.987], [9.345, 1.036, 7.461], [8.527, 1.682, 2.129], [6.071, 5.317, 0.855], [0.207, 0.69, 0.057], [2.481, 2.051, 6.58], [9.026, 6.772, 0.548], [1.467, 9.133, 6.873], [4.928, 8.506, 3.874], [3.444, 4.703, 7.917], [1.927, 8.39, 3.823], [7.602, 0.104, 9.831], [8.584, 8.568, 5.801], [5.366, 8.203, 9.665], [9.851, 8.617, 8.654], [1.112, 4.799, 6.585], [7.569, 2.828, 5.569], [10.095, 6.489, 4.306], [6.205, 1.254, 7.668], [2.022, 2.342, 9.241], [9.343, 9.034, 3.044], [7.531, 6.92, 8.044]]}}, "run_times": ["melt and quench on the learned potential PET-MAD-S 1.6 (with VASP's single points, to correct its pressure), 6 runs (97 atoms): 4,244 to 4,569 s each on 4 vCPUs (Intel Xeon).", "r²SCAN+rVV10 relaxation in VASP, 6 runs (97 atoms): 180 to 507 s each on 16 vCPUs (AMD EPYC, Intel Xeon).", "r²SCAN response to a field in VASP, 4 runs (97 atoms): 444 to 720 s each on 16 vCPUs (AMD EPYC, Intel Xeon).", "r²SCAN+rVV10 force constants in VASP, 4 runs (97 atoms): 368 to 619 s each on 16 vCPUs (AMD EPYC).", "r²SCAN+rVV10 elastic constants in VASP, 6 runs (97 atoms): 408 to 683 s each on 16 vCPUs (AMD EPYC, Intel Xeon).", "HSE06 levels in VASP, 4 runs (97 atoms): 65 to 130 s each on 16 vCPUs (AMD EPYC, Intel Xeon).", "r²SCAN optical spectrum in VASP, 4 runs (97 atoms): 202 to 447 s each on 16 vCPUs (AMD EPYC, Intel Xeon)."]}